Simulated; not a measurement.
{"material": "amorphous Zr₅₉Al₂₄Hf₁₇ oxynitride with 15% N", "family": "amorphous high-κ oxides", "design": {"base": "Zr", "second": "Hf", "second_percent": 17, "third": "Al", "third_percent": 24, "fourth": null, "fourth_percent": 0, "nitrogen": 15}, "nominal_atomic_percent": {"Al": 8.73, "Hf": 6.18, "N": 9.54, "O": 54.08, "Zr": 21.46}, "method": "One cell of this glass, which learned potentials quenched from the melt and DFT then relaxed. One cell's values scatter about the glass's. Springs kept the hot anions from pairing. So fast a quench leaves more disorder than a real glass has, and the composition may really crystallise or unmix. VASP then calculated the cells in r²SCAN+rVV10 at one k-point, without spin. A cell counts as relaxed if no force is over 0.15 eV/Å. A learned potential proposes how the ions follow a strain or a field, and directions in which it slides are pinned. That can leave one cell's modulus a fifth too high. The moduli are Voigt's averages, an upper bound. Neighbours are counted within 1.32 times the cation's usual distance to its three nearest anions, and their means are over the cations. The mean bond length averages each kind of bond's median. The formation energy is from the elements' crystals and molecules, whose runs had their own cutoff and k-meshes, with no correction. The electrons' responses are plain r²SCAN's. The spectrum is of independent electrons on a finer mesh, with the empty bands raised by HSE06's shift. Tauc's line is fitted where α is 30,000 to 200,000 per cm, and no gap is given where it ends well below the cells' lowest transitions. The index is at 633 nm, from ε∞ in a finite field, with that spectrum's dispersion.", "check_against_measurements": {"summary": "Against measurements on dense films and bulk glasses of oxides and oxynitrides, this method's mean error, and its root-mean-square error in a change, were: density 1% low and 5% (45 cases); Young's modulus 18% low and 21% (29 cases); index 1% high and 3% (34 cases); dielectric constant κ 3% low and 37% (76 cases); Tauc gap 13% low and 23% (31 cases, and 1 with no value). Over amorphous materials of all sorts, they were 1% high and 2% for 50 bond lengths, and 1% high and 13% for 53 coordination numbers. No formation energy or thermal conductivity was compared.", "properties": {"density": {"bar": "met", "least_change_taken_as_resolved": "12%"}, "Young's modulus": {"bar": "missed, with an error in a change of 21% (23% among films), against a bar of 11% and 64% for predicting no change", "least_change_taken_as_resolved": "26%"}, "refractive index": {"bar": "missed, with an error in a change of 4.1% among films, against a bar of 3.5% and 19% for predicting no change", "least_change_taken_as_resolved": "7%"}, "dielectric constant κ": {"bar": "missed, with an error in a change of 37% (45% among films), against a bar of 15% and 90% for predicting no change", "least_change_taken_as_resolved": "57%"}, "Tauc gap": {"bar": "missed, with an error in a change of 23%, against a bar of 9% and 39% for predicting no change", "least_change_taken_as_resolved": "26%"}, "mean bond length": {"bar": "missed, with an error in a change of 2.7% among films, against a bar of 2% and 22% for predicting no change", "least_change_taken_as_resolved": "4%"}, "mean coordination number": {"bar": "missed, with an error in a change of 13% (15% among films), against a bar of 10% and 69% for predicting no change", "least_change_taken_as_resolved": "17%"}}}, "known_limit": "In the comparison with measurements, five of nine films with much La or Zr had a calculated κ of 1.6 to 1.8 times the measured one, though two of LaLuO₃ had a third too little. So a rise in κ that comes from adding either may not be real.", "atoms_in_the_cell": {"Al": 8, "Hf": 7, "N": 10, "O": 53, "Zr": 21}, "density_g_per_cm3": 6.232, "youngs_modulus_gpa": 147.632, "mean_coordination": 6.056, "mean_bond_length_angstrom": 2.09, "formation_energy_ev_per_atom": -3.254, "static_dielectric_constant": 22.269, "refractive_index": 2.236, "tauc_gap_ev": 4.317, "bulk_modulus_gpa": 112.17, "shear_modulus_gpa": 57.64, "electronic_dielectric_constant": 4.797, "hse06_gap_between_levels_at_gamma_ev": 4.388, "failures": [], "structure_from_the_learned_potential": {"cubic_cell_side_angstrom": 10.522, "positions_angstrom": {"Al": [[1.224, 2.806, 9.81], [6.499, 8.436, 10.25], [8.52, 5.09, 3.92], [7.232, 2.659, 2.455], [5.515, 4.405, 4.677], [1.395, 8.399, 8.633], [8.84, 2.01, 0.053], [7.886, 10.133, 1.987]], "Hf": [[0.109, 3.187, 2.357], [10.493, 8.152, 4.17], [4.951, 9.519, 2.383], [2.013, 0.53, 4.149], [10.37, 3.314, 5.775], [0.804, 0.613, 7.69], [4.405, 9.89, 7.97]], "N": [[10.183, 3.263, 0.197], [6.388, 9.946, 0.834], [1.746, 4.104, 5.818], [1.239, 8.925, 10.429], [10.16, 9.433, 8.082], [4.151, 10.222, 4.146], [1.857, 4.179, 2.398], [7.133, 2.409, 0.636], [4.934, 4.192, 1.157], [7.047, 0.271, 5.677]], "O": [[7.501, 8.74, 7.37], [1.521, 1.347, 5.921], [7.711, 3.622, 8.496], [2.761, 7.217, 8.288], [7.722, 1.053, 3.119], [8.376, 6.19, 8.326], [1.821, 2.408, 8.147], [5.394, 5.577, 9.19], [6.905, 9.11, 3.352], [9.546, 1.36, 6.554], [0.056, 10.156, 3.672], [4.04, 4.85, 3.723], [5.157, 3.157, 5.929], [10.279, 2.101, 4.077], [8.281, 8.305, 10.054], [0.311, 6.885, 8.518], [5.743, 5.565, 6.223], [0.298, 6.991, 5.859], [1.564, 7.169, 3.205], [4.202, 0.913, 6.679], [8.192, 5.293, 0.273], [1.743, 9.147, 4.995], [2.301, 9.74, 7.771], [10.403, 4.644, 4.098], [1.511, 4.693, 9.433], [9.234, 8.862, 1.834], [3.426, 6.309, 0.698], [9.05, 9.062, 5.336], [6.653, 5.391, 3.583], [1.689, 1.388, 2.268], [8.85, 0.928, 9.205], [3.298, 2.202, 4.323], [3.046, 9.123, 1.696], [6.156, 0.355, 8.572], [4.531, 7.631, 3.256], [3.004, 6.482, 5.789], [5.007, 2.941, 9.353], [10.483, 6.46, 0.687], [8.339, 3.988, 5.4], [5.29, 8.247, 8.958], [9.225, 0.651, 1.134], [5.818, 2.826, 3.527], [0.872, 0.908, 9.823], [3.456, 4.681, 7.767], [7.996, 6.756, 5.771], [10.197, 4.484, 7.479], [9.09, 6.715, 3.307], [3.815, 0.156, 9.712], [4.92, 8.42, 6.339], [2.729, 2.696, 0.254], [4.323, 1.01, 1.621], [6.411, 7.175, 1.068], [8.584, 3.782, 2.644]], "Zr": [[2.385, 0.251, 0.6], [9.021, 0.569, 4.629], [3.613, 4.449, 9.95], [9.806, 9.723, 10.284], [5.549, 1.204, 10.403], [6.954, 8.54, 5.333], [8.575, 7.002, 1.366], [1.839, 7.374, 1.146], [3.46, 8.221, 4.854], [7.563, 4.953, 6.989], [5.355, 1.261, 4.966], [6.624, 4.162, 10.085], [4.605, 6.584, 7.638], [3.187, 2.81, 6.591], [9.322, 7.653, 7.231], [5.154, 5.947, 2.138], [1.594, 5.623, 7.333], [1.938, 5.263, 4.111], [7.94, 0.142, 7.594], [3.569, 2.989, 2.362], [9.878, 5.165, 9.587]]}}, "structure_relaxed_by_dft": {"cubic_cell_side_angstrom": 10.52, "positions_angstrom": {"Al": [[1.229, 2.8, 9.809], [6.493, 8.423, 10.24], [8.531, 5.089, 3.932], [7.229, 2.668, 2.46], [5.513, 4.419, 4.67], [1.388, 8.405, 8.625], [8.833, 2.009, 0.056], [7.879, 10.13, 1.995]], "Hf": [[0.115, 3.168, 2.355], [10.473, 8.154, 4.161], [4.949, 9.52, 2.384], [1.982, 0.554, 4.156], [10.392, 3.298, 5.791], [0.811, 0.614, 7.692], [4.408, 9.893, 7.962]], "N": [[10.184, 3.258, 0.198], [6.393, 9.939, 0.827], [1.759, 4.109, 5.807], [1.245, 8.929, 10.428], [10.16, 9.427, 8.086], [4.129, 10.227, 4.149], [1.858, 4.184, 2.395], [7.125, 2.414, 0.638], [4.925, 4.183, 1.159], [7.038, 0.252, 5.692]], "O": [[7.498, 8.705, 7.365], [1.516, 1.374, 5.932], [7.714, 3.611, 8.484], [2.753, 7.223, 8.284], [7.71, 1.06, 3.121], [8.385, 6.171, 8.316], [1.796, 2.424, 8.138], [5.395, 5.58, 9.18], [6.909, 9.123, 3.359], [9.544, 1.342, 6.554], [0.042, 10.152, 3.66], [4.037, 4.86, 3.722], [5.176, 3.171, 5.93], [10.304, 2.081, 4.086], [8.275, 8.296, 10.053], [0.315, 6.888, 8.522], [5.738, 5.59, 6.196], [0.31, 6.985, 5.847], [1.572, 7.198, 3.204], [4.207, 0.925, 6.684], [8.192, 5.284, 0.269], [1.717, 9.169, 4.998], [2.305, 9.738, 7.761], [10.406, 4.639, 4.114], [1.518, 4.69, 9.448], [9.227, 8.859, 1.839], [3.434, 6.303, 0.695], [9.04, 9.054, 5.333], [6.661, 5.381, 3.574], [1.678, 1.405, 2.271], [8.855, 0.923, 9.211], [3.306, 2.201, 4.336], [3.055, 9.114, 1.687], [6.158, 0.345, 8.575], [4.537, 7.64, 3.269], [3.004, 6.494, 5.791], [5.005, 2.936, 9.33], [10.474, 6.466, 0.682], [8.343, 3.965, 5.399], [5.278, 8.246, 8.951], [9.221, 0.659, 1.146], [5.81, 2.838, 3.526], [0.878, 0.909, 9.823], [3.461, 4.682, 7.76], [8.018, 6.726, 5.752], [10.206, 4.476, 7.479], [9.104, 6.706, 3.299], [3.811, 0.157, 9.706], [4.912, 8.429, 6.338], [2.739, 2.675, 0.244], [4.327, 1.004, 1.626], [6.4, 7.163, 1.063], [8.594, 3.77, 2.658]], "Zr": [[2.393, 0.259, 0.601], [9.011, 0.563, 4.633], [3.613, 4.445, 9.953], [9.802, 9.723, 10.293], [5.55, 1.2, 10.396], [6.933, 8.513, 5.344], [8.558, 6.995, 1.362], [1.839, 7.365, 1.137], [3.434, 8.242, 4.851], [7.554, 4.944, 6.973], [5.355, 1.268, 4.967], [6.62, 4.159, 10.065], [4.594, 6.588, 7.627], [3.205, 2.826, 6.601], [9.324, 7.638, 7.227], [5.132, 5.95, 2.142], [1.59, 5.631, 7.331], [1.925, 5.28, 4.113], [7.946, 0.12, 7.6], [3.573, 2.984, 2.37], [9.885, 5.159, 9.588]]}}, "run_times": ["melt and quench on the learned potential PET-MAD-S 1.6 (with VASP's single points, to correct its pressure), 6 runs (99 atoms): 6,213 to 9,658 s each on 4 vCPUs (AMD EPYC).", "r²SCAN+rVV10 relaxation in VASP, 6 runs (99 atoms): 241 to 771 s each on 16 vCPUs (AMD EPYC, Intel Xeon).", "r²SCAN response to a field in VASP, 4 runs (99 atoms): 1,409 to 2,778 s each on 16 vCPUs (AMD EPYC).", "r²SCAN+rVV10 force constants in VASP, 4 runs (99 atoms): 400 to 608 s each on 16 vCPUs (AMD EPYC, Intel Xeon).", "r²SCAN+rVV10 elastic constants in VASP, 6 runs (99 atoms): 679 to 1,085 s each on 16 vCPUs (AMD EPYC, Intel Xeon).", "HSE06 levels in VASP, 4 runs (99 atoms): 200 to 397 s each on 16 vCPUs (AMD EPYC, Intel Xeon).", "r²SCAN optical spectrum in VASP, 4 runs (99 atoms): 545 to 1,210 s each on 16 vCPUs (AMD EPYC, Intel Xeon)."]}